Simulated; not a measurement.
{"formula": "K6MgBr8", "space_group": "Fm-3m", "property": "lattice thermal conductivity", "of": {"temperature_K": 300}, "method": {"name": "the phonons' Boltzmann equation with three-phonon, four-phonon and isotope scattering, and wave-like tunnelling between branches, on forces from r²SCAN+rVV10", "program": "The DFT code, phono3py 4.13 and FourPhonon 1.3, with our own scripts for the force constants", "known_error": "In our test of r²SCAN near 300 K on 7 crystals with such strongly damped phonons, it was typically a factor of 1.4 from the measured value, and mostly too low."}, "notes": ["The crystal is taken as perfectly ordered, and any mixing of its elements on one kind of site, as in a solid solution, would usually lower the conductivity, and greatly if their masses differ widely.", "The conductivity is a mean over directions, for the perfect lattice as it is at 0 K, whether or not that survives to this temperature.", "The force constants were fitted to the forces in 42 randomly displaced supercells, with Born charges found by perturbation theory with r²SCAN.", "The strongest bonds set the cubic forces' share, which says little of a loosely held atom.", "The carriers' medians are weighted by the heat that each mode carries, and that of the free path needn't be the product of the other two. These medians follow whichever modes still carry the heat, so more scattering can raise them.", "Branches are counted from the lowest at each wavevector.", "The phonons' mesh has 729 wavevectors, and a listed mode's share of the heat is that of all its equivalent wavevectors together. The modes nearest Γ also stand for the longer waves that the mesh misses, so their shares, and those of the lowest frequencies, depend on the mesh.", "Tunnelling between branches is in the conductivity, and is left out of the shares of the heat and of the medians.", "An element's sites are numbered in the order in which the structure lists them.", "Wavevectors q are in the reciprocal axes of the conventional cell.", "The remaining notes are on the crystal's structure and ground state.", "The gap of a halide in r²SCAN+rVV10 is typically 25 to 35% too narrow, by our tests."], "caution": "Some of these results are doubtful; see the notes after them.", "structure": {"cell": {"a": 12.908}, "sites": [["K", "24d", 0, 0.25, 0.25], ["Mg", "4a", 0, 0, 0], ["Br", "8c", 0.25, 0.25, 0.25], ["Br", "24e", 0.2114, 0, 0]], "relaxed_in": "r²SCAN+rVV10", "starting_structure": "a calculated one, made by putting other elements into a structure from the Materials Project or the Crystallography Open Database and relaxing it with the learned potential PET-OMat"}, "values": {"conductivity_W_per_m_K": 1.0, "isotopically_pure_conductivity_W_per_m_K": 1.0, "conductivity_in_100_nm_grains_W_per_m_K": 0.91, "frequency_below_which_heat_is_carried_in_100_nm_grains_cm-1": {"50%": 43, "90%": 90}, "percent_of_heat_by_the_lowest_three_branches_in_100_nm_grains": 47, "lattice_thermal_diffusivity_mm2_per_s": 0.91, "isochoric_heat_capacity_MJ_per_m3_K": 1.13, "heat_carriers": {"median_free_path_nm": 7.4, "median_speed_km_per_s": 1.5, "median_lifetime_ps": 4.8, "percent_of_heat_capacity_that_carries_half_the_heat": 3.9}, "frequency_below_which_heat_is_carried_cm-1": {"50%": 39, "90%": 87}, "percent_of_heat_by_frequency_cm-1": {"0 to 20": 20, "20 to 40": 31, "40 to 60": 21, "60 to 80": 14, "80 to 100": 8, "100 to 120": 3, "over 120": 3}, "percent_of_heat_by_branch": {"1": 19, "2": 16, "3": 18, "4": 5, "5": 5, "6": 2, "7 to 45": 35}, "modes_that_carry_the_most_heat": [{"branch": 3, "at": "q = (1/9, 1/9, 1/9)", "equivalent_wavevectors": 8, "frequency_cm-1": 15, "speed_km_per_s": 2.9, "lifetime_ps": 36, "percent_of_heat": 6.0}, {"branch": 2, "at": "q = (1/3, 1/9, 1/9)", "equivalent_wavevectors": 24, "frequency_cm-1": 17, "speed_km_per_s": 2.1, "lifetime_ps": 12, "percent_of_heat": 2.1}, {"branch": 1, "at": "q = (2/9, 0, 0)", "equivalent_wavevectors": 6, "frequency_cm-1": 9, "speed_km_per_s": 1.5, "lifetime_ps": 64, "percent_of_heat": 1.8}, {"branch": 2, "at": "q = (2/9, 0, 0)", "equivalent_wavevectors": 6, "frequency_cm-1": 9, "speed_km_per_s": 1.5, "lifetime_ps": 64, "percent_of_heat": 1.8}, {"branch": 3, "at": "q = (1/3, 1/9, 1/9)", "equivalent_wavevectors": 24, "frequency_cm-1": 31, "speed_km_per_s": 3.0, "lifetime_ps": 4.6, "percent_of_heat": 1.7}, {"branch": 1, "at": "q = (2/9, 2/9, 0)", "equivalent_wavevectors": 12, "frequency_cm-1": 12, "speed_km_per_s": 1.5, "lifetime_ps": 34, "percent_of_heat": 1.7}, {"branch": 1, "at": "q = (1/3, 1/9, 1/9)", "equivalent_wavevectors": 24, "frequency_cm-1": 16, "speed_km_per_s": 1.8, "lifetime_ps": 12, "percent_of_heat": 1.5}, {"branch": 3, "at": "q = (2/9, 2/9, 0)", "equivalent_wavevectors": 12, "frequency_cm-1": 25, "speed_km_per_s": 2.9, "lifetime_ps": 8.0, "percent_of_heat": 1.5}], "heat_capacity_weighted_anharmonic_linewidth_percent_of_frequency": 5.5, "cubic_forces_at_classical_thermal_displacements_percent_of_harmonic": 30, "four_phonon_percent_of_heat_carrying_phonons_scattering": 14, "tunnelling_percent_of_conductivity": 21}, "ground_state": {"method": "r²SCAN+rVV10", "program": "dft", "energy_above_hull_meV_per_atom": 21, "magnetic_order": "none"}, "notes_on_the_results": {"notes": ["The conductivity would be 16% higher without four-phonon scattering, and unchanged in the relaxation-time approximation.", "Our own correction for the longest sound waves, which phono3py's mesh samples poorly, gives 6% of the conductivity.", "The grains' walls are taken to scatter every phonon. The conductivity in grains includes 0.21 W/(m K) of tunnelling, which was calculated again with the walls' scattering added to the modes' widths.", "Tunnelling isn't calculated again for the mean values without four-phonon scattering and with one isotope of each element, but is held at 0.21 W/(m K).", "By the fitted force constants, the lowest optical mode at Γ is 45 cm⁻¹, with 59% of its kinetic energy on Br (59% on Br2) and 41% on K; and the lowest mode of the waves that double the cell, at X, is 26 cm⁻¹, with 63% of its kinetic energy on Br (43% on Br2 and 20% on Br1) and 37% on K. Under 40 cm⁻¹ the fit can be off by tens of cm⁻¹, and can hide a weak instability. A mode can be low because its atoms are heavy, so these shares needn't show which atom is held most loosely.", "At 300 K its phonons are strongly damped. Heat then also shifts their frequencies, which is left out, and can change the value by a third or more.", "A separate calculation of its harmonic spectrum, by frozen waves, found no imaginary mode at its own wavevectors."]}, "run_times": {"this_property": ["Drawing of randomly displaced supercells: 1 s on 4 vCPUs (AMD EPYC).", "r²SCAN+rVV10 single point, 42 runs: from 4 s (75 atoms, 1 k-point) to 40 s (60 atoms, 2×2×2 k-mesh) on 16 vCPUs, summing to 11 min.", "r²SCAN+rVV10 single point, 4 runs (45 atoms, 2 k-points): 24 s each on 4 vCPUs (Intel Xeon), summing to 96 s.", "r²SCAN DFPT permittivity and Born charges with their ground state (15 atoms, 16 k-points, further k-points of its own for the field's response): 10 s on 16 vCPUs (Intel Xeon).", "phono3py and FourPhonon, phonon Boltzmann transport with three-phonon scattering and randomly sampled four-phonon processes, after a fit of force constants to given forces (15 atoms, 729 three-phonon q-points): 1.7 min on 16 vCPUs (AMD EPYC).", "Together these used 3.6 vCPU-hours."]}}